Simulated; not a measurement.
{"formula": "BaAu5", "space_group": "P6/mmm", "property": "surface energy and work function", "of": {"face": "(1 0 -1 0)", "terminations": ["BaAu, with Au at 1.68 Å beneath it as cut", "Au, with 2 Au at 0.84 Å beneath it as cut"]}, "method": {"name": "r²SCAN on a slab", "program": "dft", "known_error": "In our r²SCAN tests, work functions were 0.2 eV too low on average and up to 0.7 (37 faces of 16 crystals), and five elements' mean surface energies within 21% of measurement; compounds' are untested."}, "notes": ["The surface stress is rough: in our test on one face of a metal, it went from 0.8 to 1.9 N/m with the mesh and the thickness.", "The cut breaks 26.5 Ba–Au (3.37 to 3.69 Å) and 18.9 Au–Au (2.82 to 3.37 Å) bonds per nm², for the two new faces together.", "The slab's two sides differ, so its energy and stress are their means, and any pair of numbers is in the order of the terminations.", "The slab is bare and stoichiometric. A learned potential (PET-OMat) chose its cut and starting positions, from which r²SCAN relaxed it, with its middle held. A reconstruction may have been missed, and no other thickness was tried.", "The values leave out spin–orbit coupling."], "structure": {"cell": {"a": 5.829, "c": 4.538}, "sites": [["Ba", "1a", 0, 0, 0], ["Au", "2c", "1/3", "2/3", 0], ["Au", "3g", 0.5, 0, 0.5]], "relaxed_in": "r²SCAN", "starting_structure": "a measured one from the Crystallography Open Database", "slab": {"atoms": 18, "thickness_A": 15.1, "surface_cell": {"a": 4.54, "b": 5.83, "gamma": 90.0}}}, "values": {"mean_surface_energy_J_per_m2": 0.76, "work_function_eV": [3.1, 4.8], "mean_tensile_surface_stress_averaged_over_directions_N_per_m": 1.4, "outer_atoms_move_out_from_slab_middle_A": [{"Ba": 0.03, "Au": 0.06}, {"Au": -0.26}]}, "ground_state": {"method": "r²SCAN", "program": "dft", "energy_above_hull_meV_per_atom": 0, "magnetic_order": "none"}, "notes_on_the_results": {"notes": ["Another cut of this face gives 0.77 J/m², as the mean of its two sides.", "Another cut of this face gives 0.83 J/m²."]}, "run_times": {"this_property": ["The learned potential PET-OMat, first guess at the structure, which DFT may not use (6 atoms): 8 s on 4 vCPUs (Intel Xeon).", "The learned potential PET-OMat, screening and relaxations of candidate slabs, 4 runs (at most 112 atoms): from 40 s (1 face) to 4.1 min (12 faces) on 16 vCPUs, summing to 6.5 min.", "r²SCAN relaxation in a fixed cell, 7 runs (cell with vacuum): from 42 s (24 atoms, 49 k-points, 4 steps) to 4.4 min (60 atoms, 15 k-points, 4 steps) on 16 vCPUs (Intel Xeon), summing to 16 min.", "r²SCAN single point, 11 runs: from 14 s (24 atoms, 100 k-points, cell with vacuum) to 5.5 min (48 atoms, 60 k-points, cell with vacuum) on 16 vCPUs, summing to 17 min.", "r²SCAN single point, 3 runs (6 atoms): from 28 s (1,500 k-points) to 1.7 min (1,728 k-points) on 4 vCPUs (Intel Xeon), summing to 3.7 min.", "Together these used 11 vCPU-hours.", "These runs were for 7 cuts of its faces together."]}}